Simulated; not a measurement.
{"formula": "CuAg3Zn12", "space_group": "P4/mmm", "property": "plasma frequency and Fermi velocity", "method": {"name": "r²SCAN", "program": "The DFT code and BoltzTraP2 26.3.1", "known_error": "In our tests on 28 metals, its plasma frequencies missed the measured ones by 13% in the median and were mostly too high, most of all in the magnets Fe and FeSn, at 1.7 and 2.6 times the measured."}, "notes": ["BoltzTraP2 interpolated the bands from 10584 irreducible k-points. The sums over the Fermi surface are at 300 K, without spin–orbit coupling. The plasma frequency is Drude's, unscreened. All electrons are taken to have one mean free path λ, which isn't calculated. Correlations that make electrons heavier are left out."], "values": {"plasma_frequency_eV": 8.55, "rms_fermi_velocity_1e5_m_per_s": 12.8, "resistivity_times_mean_free_path_1e-16_ohm_m2": 9.34, "lowest_plasma_frequency_eV": 8.33, "highest_plasma_frequency_eV": 8.66, "resistivity_times_mean_free_path_along_best_axis_1e-16_ohm_m2": 9.07, "resistivity_times_mean_free_path_along_worst_axis_1e-16_ohm_m2": 9.95}, "structure": {"cell": {"a": 3.865, "c": 15.377}, "sites": [["Cu", "1a", 0, 0, 0], ["Ag", "1b", 0, 0, 0.5], ["Ag", "2g", 0, 0, 0.2438], ["Zn", "1c", 0.5, 0.5, 0], ["Zn", "1d", 0.5, 0.5, 0.5], ["Zn", "2h", 0.5, 0.5, 0.2451], ["Zn", "4i", 0, 0.5, 0.1152], ["Zn", "4i", 0, 0.5, 0.3722]], "relaxed_in": "r²SCAN", "starting_structure": "a calculated one from the Alexandria database"}, "ground_state": {"method": "r²SCAN", "program": "dft", "energy_above_hull_meV_per_atom": 45, "magnetic_order": "none"}, "notes_on_the_results": {"notes": ["The plasma frequency is 8.66 eV in the ab plane and 8.33 along c, with a root mean square of 8.55. On their own k-mesh, these sums have 0.25 states per eV and atom at the Fermi level.", "The resistivity times λ is 9.07 × 10⁻¹⁶ Ω m² in the ab plane and 9.95 along c, with a harmonic mean of 9.34."]}, "run_times": {"this_property": ["r²SCAN single point with band energies, 26 runs (16 atoms, 196 k-points): from 11 s (bands at 45 k-points) to 94 s (bands at 969 k-points) on 16 vCPUs (Intel Xeon), summing to 20 min.", "BoltzTraP2, band interpolation and Boltzmann transport, 5 runs (16 atoms): from 19 s (9 bands, 45 irreducible k-points) to 43 s (10 bands, 1,467 irreducible k-points) on 4 vCPUs (AMD EPYC), summing to 2.0 min.", "BoltzTraP2, band interpolation and Boltzmann transport, 2 runs (16 atoms, 10 bands): 80 s (3,876 irreducible k-points) and 9.8 min (10,584 irreducible k-points) on 32 vCPUs (Intel Xeon).", "Together these used 11 vCPU-hours."]}}